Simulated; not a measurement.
{"material": "amorphous Al₅₄Si₄₆ oxide", "nominal_atomic_percent": {"Al": 19.78, "O": 63.37, "Si": 16.85}, "how_its_cells_were_made": "The learned potential PET-MAD-S 1.6 cooled 6 melts of about 101 atoms (starting temperature 3800 to 4200 K) at 84 to 92 K/ps, with its pressure corrected to DFT's, to 45% of their starting temperature, and then to 300 K in a few ps. VASP, in r²SCAN+rVV10 without spin, then relaxed each glass's atoms and volume at 0 K. Springs kept the hot anions from pairing. So fast a quench leaves more disorder than a real glass has, and the composition may really crystallise or unmix.", "cell": "Number 4 of 6. One cell's values scatter about the glass's.", "atoms_in_the_cell": {"Al": 20, "O": 64, "Si": 17}, "structure": {"method": "A learned potential's quench, last relaxed in r²SCAN+rVV10 by our DFT code.", "cubic_cell_side_angstrom": 10.773, "positions_angstrom": {"Al": [[6.98, 0.04, 4.94], [8.75, 0.24, 2.18], [10.49, 5.02, 3.9], [10.34, 8.32, 3.71], [1.37, 4.13, 10.41], [6.91, 4.77, 4.21], [0.47, 4.06, 7.27], [10.44, 9.43, 0.8], [4.97, 6.74, 4.39], [1.86, 10.66, 4.84], [0.94, 8.22, 6.4], [1.66, 2.45, 3.67], [4.67, 3.75, 3.15], [8.28, 3.26, 8.67], [3.24, 2.98, 5.74], [2.75, 10.54, 1.53], [6.65, 2.4, 2.07], [9.92, 5.55, 9.82], [3.46, 9.8, 7.34], [0.04, 10.29, 7.61]], "O": [[0.75, 2.39, 10.57], [3.83, 6.02, 5.46], [0.69, 2.41, 7.9], [3.11, 7.43, 10.0], [1.98, 1.74, 2.04], [4.03, 0.14, 0.43], [4.88, 2.98, 1.54], [0.64, 3.77, 3.24], [6.71, 6.59, 4.91], [6.39, 0.22, 9.86], [5.67, 7.14, 9.46], [5.36, 5.36, 3.35], [3.04, 4.11, 10.7], [4.07, 0.09, 8.51], [2.3, 6.31, 1.5], [7.19, 0.83, 1.83], [9.93, 1.51, 1.79], [5.7, 4.51, 10.42], [6.81, 8.8, 0.38], [2.21, 1.64, 5.32], [9.95, 0.26, 6.35], [0.89, 8.91, 4.76], [8.56, 0.34, 4.07], [8.02, 7.24, 7.07], [9.83, 9.44, 2.48], [2.69, 8.81, 1.47], [8.12, 9.31, 8.81], [4.82, 3.02, 6.3], [0.15, 5.22, 0.57], [7.57, 3.7, 1.38], [3.76, 5.74, 8.11], [6.89, 1.29, 6.11], [6.28, 3.11, 3.65], [8.38, 4.61, 9.87], [3.23, 3.4, 3.99], [4.06, 8.23, 7.63], [8.71, 4.8, 4.17], [10.25, 8.59, 7.43], [0.41, 0.79, 4.09], [7.08, 9.18, 5.53], [0.18, 0.15, 9.17], [4.82, 7.19, 1.18], [7.27, 3.96, 5.85], [10.56, 4.81, 5.69], [0.2, 7.8, 0.62], [6.72, 2.94, 8.15], [7.25, 6.29, 0.71], [4.65, 2.21, 9.79], [9.15, 7.68, 4.76], [2.24, 4.22, 6.63], [0.99, 10.65, 0.85], [9.47, 2.54, 5.17], [9.37, 7.06, 9.34], [1.65, 9.75, 7.09], [9.21, 2.04, 9.4], [5.55, 0.04, 3.96], [1.61, 6.72, 6.77], [8.91, 10.23, 0.32], [9.28, 3.95, 7.39], [2.98, 10.5, 3.34], [0.06, 6.6, 2.98], [4.54, 8.31, 3.86], [3.54, 10.07, 5.6], [0.52, 4.79, 8.96]], "Si": [[7.19, 4.74, 0.25], [9.0, 3.99, 5.72], [4.3, 9.86, 4.14], [0.7, 6.53, 1.45], [3.26, 7.49, 0.85], [4.51, 3.45, 10.76], [6.12, 7.36, 0.24], [7.53, 9.92, 10.23], [8.87, 8.02, 8.18], [9.81, 1.0, 4.94], [4.78, 0.59, 9.86], [7.73, 7.73, 5.53], [4.18, 7.15, 8.8], [10.74, 1.74, 9.16], [0.61, 1.45, 1.22], [2.91, 5.76, 6.72], [6.35, 2.7, 6.61]]}}, "density": {"method": "The volume that VASP's r²SCAN+rVV10 gave after the learned potential's quench.", "known_error": "It was 4% from the measured density (root mean square) in 45 oxide glasses and dense films.", "g_per_cm3": 2.71}, "thermal_conductivity": {"method": "Calculated by the harmonic theory of Allen and Feldman, in r²SCAN+rVV10 without spin, by our plane-wave PAW DFT code. That relaxed the cell's atoms again at its volume, to 0.003 eV/Å, and found its force constants by perturbation theory, at 500 eV and Γ. They were interpolated to 4×4×4 wavevectors, with the long-ranged forces of the Born charges. A mode's diffusivity sums its couplings to the others by the heat flux, and we gave that sum's delta function a Gaussian's standard deviation of 1.5 meV, which is four spacings of the lower half of the modes. The modes have Bose–Einstein statistics, and the structure is frozen at every temperature. Anharmonicity, the long free paths of sound waves, any electrons' heat and a film's interfaces are left out.", "known_error": "It usually reads low, and it failed its check on films. For about 55 bulk oxide glasses at room temperature, it gave a median 0.8 of the measured value, and 0.65 to 1.1 for eight in ten. About a quarter of those were measured as diffusivities, which we multiplied by our own heat capacities. For 19 oxide and nitride films the median was 0.8 too, but that range was 0.5 to 1.6, and it predicted the changes between one laboratory's films no better than assuming none. In–Zn and In–Ga–Zn oxides read 0.45 to 0.75, and no oxide of Hf or Zr could be checked. Other temperatures are nearly unchecked, and the cold values can be much lower still, as Si₃N₄'s was at 100 K.", "at_300_k_w_per_m_k": 1.08, "along_x_y_and_z_at_300_k_w_per_m_k": [1.19, 1.04, 1.02], "by_temperature_w_per_m_k": {"100 K": 0.483, "150 K": 0.707, "200 K": 0.871, "250 K": 0.992, "300 K": 1.08, "400 K": 1.2, "500 K": 1.27, "600 K": 1.32}}, "dielectric_response": {"method": "Perturbation theory in r²SCAN+rVV10 by our DFT code, on a shifted 2×2×2 mesh, with the ions' part from the harmonic modes at Γ. One soft mode can dominate that part in a cell.", "known_error": "These weren't themselves checked against measurements. In 356 oxide cells both constants were a median 2% above those of a method in VASP, whose static constant erred by about 25% against measured oxides. That one was 1.6 to 1.8 times too high for five of nine films with much La or Zr, and only 0.4 to 0.6 of the four highest measured constants, those of Nb₂O₅, SrTa₂O₆, LaLuO₃ and a bismuth borate.", "electronic_dielectric_constant": 2.5, "static_dielectric_constant": 6.0, "mean_born_charges_e": {"Al": 2.73, "O": -1.7, "Si": 3.19}}, "run_times": ["r²SCAN+rVV10 relaxation, perturbation theory with a field and Allen–Feldman sums in our DFT code (101 atoms): 333 s on 16 vCPUs (AMD EPYC)."]}